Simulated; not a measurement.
{"formula": "Cu2CdSnTe4", "space_group": "I-42m", "property": "point defect", "of": {"defect": "Te vacancy"}, "method": {"name": "HSE06 supercell at one k-point, with the atoms held where r²SCAN+rVV10 left them after a search in PBEsol, and corrected for its size", "program": "VASP 6.6.1, with our DFT code for the band gap and the permittivities, and pydefect 0.10.1 for the correction", "known_error": "Seven anion vacancies' levels were 0.5 eV from measured ones on average."}, "notes": ["The remaining notes are on the crystal's structure and ground state.", "r²SCAN+rVV10 puts Cu's and Ag's filled d levels too high, so such a compound's gap is typically 0.6 to 1.1 eV too narrow, and can close.", "With spin–orbit coupling a gap in r²SCAN+rVV10 is usually too narrow, so it needn't be nearer the real one than the gap without."], "caution": "Some of these results are doubtful; see the notes after them.", "structure": {"cell": {"a": 6.218, "c": 12.299}, "sites": [["Cu", "4d", 0, 0.5, 0.25], ["Cd", "2a", 0, 0, 0], ["Sn", "2b", 0, 0, 0.5], ["Te", "8i", 0.2479, 0.2479, 0.358]], "relaxed_in": "r²SCAN+rVV10", "starting_structure": "a calculated one from the Materials Project"}, "values": {"host_band_gap_eV": 0.71, "stable_charges": [0], "further_charges_may_be_stable": true, "transition_levels": []}, "ground_state": {"method": "r²SCAN+rVV10", "program": "our DFT code", "energy_above_hull_meV_per_atom": 12, "magnetic_order": "none"}, "notes_on_the_results": {"notes": ["Charges from +2 to 0 were calculated, in a supercell of 48 atoms whose images lie 11.6 Å apart. There, at one mean-value k-point, away from Γ, VASP relaxed six defect structures with PBEsol, and then, with r²SCAN+rVV10, the best at each charge that the defect held. A relaxation stops, often at its first step in the second functional, once it is predicted to gain under 4 meV more in the first or 8 meV in the second, and that gain is counted. One that runs out of steps may have up to 50 meV left. The size correction (after Kumagai and Oba) uses a static permittivity of 12.9 to 13.7 by axis, from our DFT code's perturbation theory with r²SCAN. That functional gives this crystal a direct gap of only 0.21 eV, so the permittivity is a rough one, from a coarse k-mesh that avoids the points of high symmetry.", "VASP then ran HSE06 on one of the defect's structures and on the perfect cell, with the atoms held. Those are the states that were stable in r²SCAN or might become so, and the hybrid hasn't tested any other charge. The valence-band top is the perfect cell's highest level, moved by r²SCAN's step from its k-point to the true top, and the gap of 0.7 eV is HSE06's by our DFT code. Spin–orbit coupling is left out, and may narrow that gap by up to a few tenths of an eV.", "The defect is neutral at every Fermi level, with no level found in the gap. No positive state was found to be stable in the gap. No negative state was found to be stable in the gap.", "Counting from the valence-band top, the study from r²SCAN+rVV10's energies, in the same gap, has no level in the gap.", "At a charge of 0, its 2 nearest Cu (at first 2.57 Å away) move about 0.55 Å outwards, its nearest Sn (at first 2.79 Å away) moves about 0.7 Å inwards, and its nearest Cd (at first 2.82 Å away) moves about 0.45 Å outwards.", "No run was made at a negative charge, since the search stops where PBEsol shows no level of the defect's own for more electrons, so such a state isn't ruled out."]}, "run_times": {"this_property": ["Our DFT code, r²SCAN single point, 2 runs (8 atoms): 9 s (36 k-points) and 13 s (144 k-points) on 4 vCPUs (AMD EPYC).", "Our DFT code, r²SCAN single point with band energies, 4 runs (8 atoms): from 9 s (5×5×5 k-mesh, bands at 3 k-points) to 23 s (5×5×5 k-mesh, bands at 61 k-points) on 4 vCPUs (AMD EPYC), summing to 54 s.", "Our DFT code, HSE06 single point with band energies, 2 runs (8 atoms, 75 k-points): 79 s (bands at 2 k-points) and 1.8 min (bands at 3 k-points) on 16 vCPUs (AMD EPYC).", "Our DFT code, HSE06 single point (8 atoms, 75 k-points): 40 s on 16 vCPUs (AMD EPYC).", "Our DFT code, r²SCAN DFPT permittivity and Born charges with their ground state (8 atoms, 32 k-points): 8.8 min on 4 vCPUs (AMD EPYC).", "Our DFT code, r²SCAN DFPT Γ-point phonons with their ground state (8 atoms, 32 k-points): 29 min on 4 vCPUs (AMD EPYC).", "pydefect, finite-size charge corrections, 3 runs: 2 to 3 s each on 4 vCPUs (AMD EPYC), summing to 7 s.", "Its runs, timed or not, include those on the perfect crystal, and the semilocal search for the defect's structures."]}}